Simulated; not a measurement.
{"molecule": "BH(NHMe)2", "what": "How bis(methylamino)borane ionises, takes up an electron and breaks into ions, in the gas", "formula": "C2H9BN2", "ligands": {"NHMe": "methylamido"}, "about": "Each species is calculated as one molecule in vacuum, in its lowest form found. Molecules are chosen to fill series, and some have never been made.", "series": ["The ions of MH(NHMe)2, in the gas", "The ions of BHX2, in the gas", "The ions of BH₃₋ₙ(NHMe)ₙ, in the gas", "Ions by the loss of H from MH(NHMe)2, in the gas", "Ions by the loss of H from BHX2, in the gas", "Ions by the loss of H from BH₃₋ₙ(NHMe)ₙ, in the gas", "Ions by the loss of NHMe from MH(NHMe)2, in the gas", "Ions by the loss of X from BHX2, in the gas", "Ions by the loss of NHMe from BH₃₋ₙ(NHMe)ₙ, in the gas"], "method": {"program": "PySCF 2.15.1, with density fitting. Our own code converges most of its orbitals, by direct minimisation, moves the atoms, and does some of its sums in a faster order.", "structures": "Relaxed in ωB97X-D3(BJ) and def2-TZVP (def2-SVP on C and H past 12 atoms), with core potentials beyond Kr, and with diffuse s and p functions for an anion. Differences of its forces gave the harmonic vibrations. Hirshfeld's charges and spins rest on spherical, spin-restricted Hartree–Fock atoms in their ground configurations, with fractional fillings.", "search": "A neutral's shapes, conformers and spins were searched with the learned potential OrbMol-v2, and then with DFT. Each ion was relaxed in its likely spins, first in def2-SVP, from the neutral's structure, from forms that the potential proposed and, with up to 8 atoms, from stretched and bent ones. It's the lowest form that any start reached, even if its bonds changed. Other isomers weren't searched for, and may lie lower.", "energies": "Differences of single points on those structures, with all electrons and scalar relativity (X2C), in x2c-TZVPPall with diffuse s, p and d functions (on H, x2c-TZVPall with a diffuse s). Each electronic state is the lowest found in ωB97X-D3(BJ), and the other methods start from it. Open shells are unrestricted, and so is a singlet where that was found to lower it. The main method is ωB97M-V, whose VV10 term is added after convergence, and B2GP-PLYP is a double hybrid. Each species has the spin that is lowest in ωB97M-V, unless all three other functionals put another lower. PBE0, and r²SCAN more so, tend to spread a hole or an extra electron too widely, which makes such ions too stable. An anion counts only if it holds its electron, in ωB97M-V and at its own structure, since the energy of one that doesn't depends on the basis.", "CCSD(T)": "On BHandHLYP's determinant of the same state, in x2c-QZVPPall with diffuse s to f functions (on H, x2c-TZVPPall with diffuse s and p). The empty orbitals are cut to the natural ones with fillings over about 10⁻⁴, and MP2 adds the rest. The valence is correlated, with the outer core of groups 1 to 12 and the filled d shell of groups 13 and 14. It isn't extrapolated to a complete basis.", "shared_terms": "Every method's value includes the same spin–orbit shift, from two-component X2C with Boettger's screening, in a split-valence basis, with 30% exact and 70% non-collinear Slater exchange, whose spin part is scaled where a transition metal's spin would otherwise change. In tests that scaling itself lowered a state by up to 0.14 eV (2% of an ionisation energy), and which states had it isn't recorded. The shift can also miss much of a degenerate level's lowering, which matters most in small radicals of heavy metals. Adiabatic values and thresholds are for 0 K, with the same unscaled zero-point energies. Vertical ones have none. An affinity is positive where the anion lies below the neutral.", "neutrals_whose_search_was_refined_in_PBE0-D3(BJ)_in_dft": ["BH(NHMe)2", "B(NHMe)2", "NHMe"]}, "checks_against_measurements": ["On 58 measured vertical ionisation energies of main-group molecules (all closed-shell, and mostly halides, hydrides and organics), ωB97M-V is off by a mean of 0.14 eV (1.3%), which passes the limit of 3% that was set beforehand, as do its trends. Its mean signed error is -0.7%, and its largest is 0.64 eV. Its differences between related molecules are 8% off, and 123 of the 123 that are clearly not zero have the right sign. The other methods' mean errors are PBE0-D3(BJ) 2.6% on 58, r²SCAN-D4 3.9% on 58, B2GP-PLYP-D3(BJ) 1.5% on 58, CCSD(T) 0.8% on 57.", "On 34 measured adiabatic ionisation energies of main-group molecules (mostly small hydrides, halides and alkyls, and none of Ga, In, Sn or Zn), ωB97M-V is off by a mean of 0.16 eV (1.6%), which passes the limit of 3% that was set beforehand, as do its trends. It had no case like this one, so this counts as unchecked.", "On 16 measured thresholds of dissociative ionisation (of halomethanes, three hydrides and three carbonyls), ωB97M-V is off by a mean of 0.25 eV (2.1%), which passes the limit of 3% that was set beforehand, as do its trends. It had no case like this one, so this counts as unchecked.", "Vertical affinities and the other thresholds have no check of their own."], "check_of_the_search": "120 of these molecules, of up to 25 atoms, were drawn at random and calculated again from other starts, with twice the search. Of 63 main-group ones, 59 kept their ionisation energies and adiabatic affinity within 0.05 eV (about 0.5% of an ionisation energy), and in 1 a value changed by over 0.2 eV or only one search found the ion. Of 57 with a transition metal, 54 kept their ionisation energies and adiabatic affinity within 0.05 eV (about 0.5% of an ionisation energy), and in none a value changed by over 0.2 eV or only one search found the ion.", "check_in_a_second_code": "Psi4 1.11 repeated ωB97M-V's single points for 56 small molecules drawn at random, from its own first guess and with no search for the electronic state. Of 99 adiabatic ionisation energies and affinities, 88 agree within 0.02 eV (about 0.2% of an ionisation energy, or 1% of an affinity), and 9 differ by over 0.1 eV. In 8 of those Psi4's total energies are the higher, as they would be if it stopped in a higher state. The median difference is 0.3 meV. ", "ionisation": {"vertical_ionisation_energy": {"eV": {"ωB97M-V": 8.5, "PBE0-D3(BJ)": 8.24, "r²SCAN-D4": 8.06, "B2GP-PLYP-D3(BJ)": 8.45, "CCSD(T)": 8.55}, "agreement": "They agree on its sign, and span 0.49 eV (6% of ωB97M-V's).", "of_which_eV": {"spin–orbit": 0.0}}, "adiabatic_ionisation_energy": {"eV": {"ωB97M-V": 8.27, "PBE0-D3(BJ)": 8.01, "r²SCAN-D4": 7.83, "B2GP-PLYP-D3(BJ)": 8.21, "CCSD(T)": 8.31}, "agreement": "They agree on its sign, and span 0.48 eV (6% of ωB97M-V's).", "of_which_eV": {"zero-point": -0.03, "spin–orbit": 0.0}}, "the_ion's_relaxation_from_the_neutral's_structure_in_ωB97M-V_eV": -0.2, "the_orbital_that_is_emptied_in_ωB97M-V": {"percent_on": {"N 2p": 86, "H 1s": 11}, "rms_radius_Å": 1.8, "without_that_electron_it_is_a": "doublet"}}, "attachment": {"notes": ["At the neutral's structure, BH(NHMe)2⁻ isn't bound in these calculations, so no vertical affinity is given.", "No form of BH(NHMe)2⁻ was found that holds its electron and lies less than 1 eV above BH(NHMe)2, in ωB97X-D3(BJ) and without zero-point energy."]}, "breaking": {"a_threshold_is": "The least energy that an electron has to bring, for two parts at rest in their lowest forms. An ion can appear later than that, since no barrier or rate of breaking is calculated, and attachment happens only at the molecule's resonances, which aren't calculated either. A negative threshold means that the step gives out energy. To break a bond into neutrals or an ion pair, an electron usually has to excite the molecule first, which can take several eV more than the energy given. Only the breaks that are listed were calculated, and another, such as one within a ligand or the loss of H2 or HX, may need less.", "breaks": [{"parts": [{"species": "B(NHMe)2", "name": "bis(methylamido)boron", "spins": {"B(NHMe)2": "doublet", "B(NHMe)2⁺": "singlet", "B(NHMe)2⁻": "singlet"}, "in_ωB97M-V_eV": {"adiabatic ionisation energy": 5.22, "adiabatic electron affinity": 0.17}}, {"species": "H", "name": "hydrogen atom", "spins": {"H": "doublet", "H⁺": "singlet", "H⁻": "singlet"}, "in_ωB97M-V_eV": {"adiabatic ionisation energy": 13.45, "adiabatic electron affinity": 0.76}}], "thresholds": [{"bond dissociation energy at 0 K": "BH(NHMe)2 → B(NHMe)2 + H", "eV": {"ωB97M-V": 4.65, "PBE0-D3(BJ)": 4.39, "r²SCAN-D4": 4.35, "B2GP-PLYP-D3(BJ)": 4.51, "CCSD(T)": 4.59}, "agreement": "They agree on its sign, and span 0.30 eV (6% of ωB97M-V's).", "of_which_eV": {"zero-point": -0.3, "spin–orbit": 0.0}}, {"dissociative ionisation": "e⁻ + BH(NHMe)2 → B(NHMe)2⁺ + H + 2 e⁻", "eV": {"ωB97M-V": 9.87, "PBE0-D3(BJ)": 9.83, "r²SCAN-D4": 9.87, "B2GP-PLYP-D3(BJ)": 9.81, "CCSD(T)": 9.96}, "agreement": "They agree on its sign, and span 0.15 eV (2% of ωB97M-V's).", "of_which_eV": {"zero-point": -0.24, "spin–orbit": 0.0}, "dissociation_energy_of_BH(NHMe)2⁺_into_these_in_ωB97M-V_eV": 1.6}, {"dissociative ionisation": "e⁻ + BH(NHMe)2 → B(NHMe)2 + H⁺ + 2 e⁻", "eV": {"ωB97M-V": 18.1, "PBE0-D3(BJ)": 18.02, "r²SCAN-D4": 17.95, "B2GP-PLYP-D3(BJ)": 18.09, "CCSD(T)": 18.19}, "agreement": "They agree on its sign, and span 0.24 eV (1% of ωB97M-V's).", "of_which_eV": {"zero-point": -0.3, "spin–orbit": 0.0}, "dissociation_energy_of_BH(NHMe)2⁺_into_these_in_ωB97M-V_eV": 9.83}, {"dissociative attachment": "e⁻ + BH(NHMe)2 → B(NHMe)2⁻ + H", "eV": {"ωB97M-V": 4.48, "PBE0-D3(BJ)": 4.37, "r²SCAN-D4": 4.35, "B2GP-PLYP-D3(BJ)": 4.45, "CCSD(T)": 4.37}, "agreement": "They agree on its sign, and span 0.13 eV (3% of ωB97M-V's).", "of_which_eV": {"zero-point": -0.39, "spin–orbit": 0.0}}, {"dissociative attachment": "e⁻ + BH(NHMe)2 → B(NHMe)2 + H⁻", "eV": {"ωB97M-V": 3.89, "PBE0-D3(BJ)": 3.8, "r²SCAN-D4": 3.67, "B2GP-PLYP-D3(BJ)": 4.0, "CCSD(T)": 3.87}, "agreement": "They agree on its sign, and span 0.33 eV (8% of ωB97M-V's).", "of_which_eV": {"zero-point": -0.3, "spin–orbit": 0.0}}, {"ion pair": "e⁻ + BH(NHMe)2 → B(NHMe)2⁺ + H⁻ + e⁻", "eV": {"ωB97M-V": 9.1, "PBE0-D3(BJ)": 9.25, "r²SCAN-D4": 9.19, "B2GP-PLYP-D3(BJ)": 9.3, "CCSD(T)": 9.23}, "agreement": "They agree on its sign, and span 0.20 eV (2% of ωB97M-V's).", "of_which_eV": {"zero-point": -0.24, "spin–orbit": 0.0}}]}, {"parts": [{"species": "BH(NHMe)", "name": "hydrido(methylamido)boron", "spins": {"BH(NHMe)": "doublet", "BH(NHMe)⁺": "singlet", "BH(NHMe)⁻": "singlet"}, "in_ωB97M-V_eV": {"adiabatic ionisation energy": 6.5, "adiabatic electron affinity": 0.0}}, {"species": "NHMe", "name": "methylaminyl radical", "spins": {"NHMe": "doublet", "NHMe⁺": "singlet", "NHMe⁻": "singlet"}, "in_ωB97M-V_eV": {"adiabatic ionisation energy, to NHMe⁺ (rearranged)": 5.94, "adiabatic electron affinity": 0.39}, "notes": ["NHMe⁺ has 1 stretched or broken C–H bond (2.00 Å) and 1 new N–H contact at a bonding distance (1.02 Å).", "In the search's def2-SVP, the lowest form with the neutral's bonds is a triplet 3.9 eV higher, which may not be a minimum."]}], "thresholds": [{"bond dissociation energy at 0 K": "BH(NHMe)2 → BH(NHMe) + NHMe", "eV": {"ωB97M-V": 5.3, "PBE0-D3(BJ)": 5.09, "r²SCAN-D4": 4.89, "B2GP-PLYP-D3(BJ)": 5.19, "CCSD(T)": 5.23}, "agreement": "They agree on its sign, and span 0.41 eV (8% of ωB97M-V's).", "of_which_eV": {"zero-point": -0.24, "spin–orbit": 0.0}}, {"dissociative ionisation": "e⁻ + BH(NHMe)2 → BH(NHMe)⁺ + NHMe + 2 e⁻", "eV": {"ωB97M-V": 11.8, "PBE0-D3(BJ)": 11.85, "r²SCAN-D4": 11.71, "B2GP-PLYP-D3(BJ)": 11.77, "CCSD(T)": 11.86}, "agreement": "They agree on its sign, and span 0.15 eV (1% of ωB97M-V's).", "of_which_eV": {"zero-point": -0.23, "spin–orbit": 0.0}, "dissociation_energy_of_BH(NHMe)2⁺_into_these_in_ωB97M-V_eV": 3.53}, {"dissociative ionisation": "e⁻ + BH(NHMe)2 → BH(NHMe) + NHMe⁺ (rearranged) + 2 e⁻", "eV": {"ωB97M-V": 11.24, "PBE0-D3(BJ)": 11.18, "r²SCAN-D4": 11.08, "B2GP-PLYP-D3(BJ)": 11.14, "CCSD(T)": 11.19}, "agreement": "They agree on its sign, and span 0.16 eV (1% of ωB97M-V's).", "of_which_eV": {"zero-point": -0.1, "spin–orbit": 0.0}, "dissociation_energy_of_BH(NHMe)2⁺_into_these_in_ωB97M-V_eV": 2.97}, {"dissociative attachment": "e⁻ + BH(NHMe)2 → BH(NHMe)⁻ + NHMe", "eV": {"ωB97M-V": 5.31, "PBE0-D3(BJ)": 5.25, "r²SCAN-D4": 5.09, "B2GP-PLYP-D3(BJ)": 5.35, "CCSD(T)": 5.21}, "agreement": "They agree on its sign, and span 0.26 eV (5% of ωB97M-V's).", "of_which_eV": {"zero-point": -0.3, "spin–orbit": 0.0}}, {"dissociative attachment": "e⁻ + BH(NHMe)2 → BH(NHMe) + NHMe⁻", "eV": {"ωB97M-V": 4.91, "PBE0-D3(BJ)": 4.82, "r²SCAN-D4": 4.64, "B2GP-PLYP-D3(BJ)": 4.83, "CCSD(T)": 4.8}, "agreement": "They agree on its sign, and span 0.27 eV (5% of ωB97M-V's).", "of_which_eV": {"zero-point": -0.29, "spin–orbit": 0.0}}, {"ion pair": "e⁻ + BH(NHMe)2 → BH(NHMe)⁻ + NHMe⁺ (rearranged) + e⁻", "eV": {"ωB97M-V": 11.25, "PBE0-D3(BJ)": 11.34, "r²SCAN-D4": 11.28, "B2GP-PLYP-D3(BJ)": 11.3, "CCSD(T)": 11.16}, "agreement": "They agree on its sign, and span 0.18 eV (2% of ωB97M-V's).", "of_which_eV": {"zero-point": -0.16, "spin–orbit": 0.0}}]}], "notes": ["In ωB97M-V the lowest dissociative ionisation here is e⁻ + BH(NHMe)2 → B(NHMe)2⁺ + H + 2 e⁻, at 9.87 eV. It's the lowest in the other methods too.", "In ωB97M-V the lowest dissociative attachment here is e⁻ + BH(NHMe)2 → B(NHMe)2 + H⁻, at 3.89 eV. It's the lowest in the other methods too."]}, "structures": [{"species": "BH(NHMe)2", "spin": "singlet", "in_ωB97X-D3(BJ)": {"parts": [{"part": "B", "count": 1, "Hirshfeld_charge_e": 0.14}, {"part": "H", "count": 1, "distances_Å": {"B–H": 1.203}, "Hirshfeld_charge_e": -0.07}, {"part": "NHMe", "count": 2, "distances_Å": {"B–N": 1.415}, "Hirshfeld_charge_e": -0.03}], "angles_degrees": {"H–B–N": [119], "N–B–N": [122]}, "zero_point_energy_eV": 3.372, "atoms_Å": "B 0.000 0.000 0.000; H -0.905 0.464 -0.643; C 0.808 -1.924 1.454; N -0.188 -1.244 0.648; H 1.121 -1.313 2.320; H 1.712 -2.169 0.868; H 0.407 -2.870 1.848; H -1.071 -1.713 0.558; C 1.495 1.986 -0.544; N 1.219 0.710 0.086; H 2.334 1.923 -1.260; H 1.738 2.770 0.195; H 0.604 2.313 -1.099; H 1.987 0.335 0.619"}}, {"species": "BH(NHMe)2⁺", "spin": "doublet", "⟨S²⟩_in_ωB97M-V": 0.78, "starts_relaxed": {"by the learned potential": 26, "by DFT": 2}, "in_ωB97X-D3(BJ)": {"parts": [{"part": "B", "count": 1, "Hirshfeld_charge_e": 0.22, "Hirshfeld_spin": -0.04}, {"part": "H", "count": 1, "distances_Å": {"B–H": 1.186}, "Hirshfeld_charge_e": -0.02, "Hirshfeld_spin": -0.01}, {"part": "NHMe", "count": 2, "distances_Å": {"B–N": 1.424}, "Hirshfeld_charge_e": 0.4, "Hirshfeld_spin": 0.52}], "angles_degrees": {"H–B–N": [122], "N–B–N": [116]}, "zero_point_energy_eV": 3.34, "atoms_Å": "B 0.000 0.000 0.000; H -0.742 -0.793 0.477; C 1.104 -1.674 -1.581; N 0.935 -0.352 -1.015; H 2.142 -2.013 -1.422; H 0.932 -1.632 -2.671; H 0.402 -2.374 -1.115; H 1.560 0.348 -1.407; C -0.842 1.952 1.413; N 0.014 1.365 0.404; H -0.221 2.389 2.215; H -1.511 1.190 1.828; H -1.431 2.771 0.965; H 0.662 2.023 -0.022"}}], "run_times": ["ωB97X-D3(BJ) relaxations of a neutral species, with its vibrations, and its single points in four functionals and with spin–orbit coupling, and its ions at that structure, its Hartree–Fock orbitals and its dipole in small fields, in PySCF, 5 runs (1 to 14 atoms): 6 to 633 s each on 4 vCPUs (AMD EPYC).", "CCSD(T) in a quadruple-zeta basis, in PySCF, 8 runs (13 to 14 atoms): 110 to 563 s each on 8 vCPUs (AMD EPYC, Intel Xeon).", "search over the ions' shapes, conformers and spins, with the learned potential OrbMol-v2, 4 runs (6 to 14 atoms): 25 to 53 s each on 4 vCPUs (AMD EPYC, Intel Xeon).", "ωB97X-D3(BJ) relaxations of a cation, with its vibrations, and its single points in four functionals and with spin–orbit coupling, in PySCF, 5 runs (1 to 14 atoms): 4 to 490 s each on 4 vCPUs (AMD EPYC).", "ωB97X-D3(BJ) relaxations of an anion, in PySCF (14 atoms): 100 s on 4 vCPUs (AMD EPYC).", "ωB97X-D3(BJ) relaxations of an anion, with its vibrations, and its single points in four functionals and with spin–orbit coupling, in PySCF, 4 runs (1 to 13 atoms): 4 to 423 s each on 4 vCPUs (AMD EPYC).", "CCSD(T) in a quadruple-zeta basis, in PySCF, 9 runs (1 to 8 atoms): 4 to 88 s each on 4 vCPUs (AMD EPYC, Intel Xeon).", "search over shapes, conformers and spins, with the learned potential OrbMol-v2 (8 atoms): 23 s on 4 vCPUs (AMD EPYC)."]}